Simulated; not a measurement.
{"series": "A molecule breaks one of a surface atom's bonds (the etchant: HF; the proton's relay: H₂O; the surface: amorphous Si₂N₂O with 1.7 NH₂, 3.4 OH and 3.4 NH per nm²; the site: 2; the atom's end groups: (NH₂); the atom's bonds to the solid: 3; the kind of bond: one to the solid)", "what_changes": "the bond", "about": "These values are gathered from the members' own records, and the series may have further members that aren't given here. A pair of members is compared in the methods that have both. The methods disagree on it if two put it in opposite orders, each by more than any stated margin, and it's otherwise too close to tell if one is within that margin. Signs are counted likewise. A percentage is null where the mean size is within the margin. Agreement between methods doesn't show that they're right.", "quantities": [{"quantity": "the barrier from the lowest earlier minimum on the surface to the saddle, in eV", "methods_and_checks": ["Plane-wave PAW DFT on slabs in VASP 6.6.1, with no zero-point terms. A learned potential proposed the structures, r²SCAN+rVV10 converged them, and any other method is a single point on those. Where 17 saddles from the same search were set against experiments, mostly for small molecules on silicon and metals, r²SCAN+rVV10's energy from the gas was off by 0.38 eV on average (70% of their mean size), and too low in 16. Against seven measured activation energies of eliminations from silanes, halodisilanes and germanes in the gas, r²SCAN+rVV10 with zero-point terms was off by 0.18 eV on average (8%), and missed our mark on the changes between like reactions (0.28 eV off, or about 100% of their mean size). On those molecules ωB97M-V (7%) and CCSD(T) (5%) met our marks. The highest step of one atom's removal didn't predict the measured activation energies of eight whole etches of Si and SiO₂, and missed our mark. Three of those, all by halogens or their atoms, had a stage for which no path to a stable product was found, and the other five were off by 0.8 eV on average (about 80%). These checks, and any counts of repeated searches, are from calculations in our DFT code, another code. The quickest 26 of 28 steps that were searched afresh in both codes had the same sort of outcome, though in one a search found only a part of the path. Their r²SCAN+rVV10 barriers and other energies differed by a mean 0.018 eV (under 2%), and by at most 0.05 eV but for two reaction energies (0.13 and 0.28 eV), whose searches probably found different products. The other 2 weren't compared. RPBE has no dispersion term, so can put a state that dispersion binds, as it does a large adsorbed molecule, far too high. The methods' agreement is therefore also counted without it."], "members": [{"member": "to *N (a back bond)", "note": "Its own record lists a doubt.", "r²SCAN+rVV10": 1.32, "HSE06-D3(BJ)": 1.42, "rev-vdW-DF2": 1.34, "RPBE": 1.45}, {"member": "to *O (a back bond)", "note": "Its own record lists a doubt.", "r²SCAN+rVV10": 0.87, "HSE06-D3(BJ)": 1.04, "rev-vdW-DF2": 0.91, "RPBE": 1.26}], "agreement": {"margin": 0.03, "all methods but RPBE": {"on_each_member's_sign": {"agree": 2, "disagree": 0}, "on_each_pair's_order": {"agree": 1, "disagree": 0}}, "all methods": {"on_each_member's_sign": {"agree": 2, "disagree": 0}, "on_each_pair's_order": {"agree": 1, "disagree": 0}}, "HSE06-D3(BJ) against r²SCAN+rVV10": {"on_each_member's_sign": {"agree": 2, "disagree": 0}, "on_each_pair's_order": {"agree": 1, "disagree": 0}, "mean_difference": 0.135, "mean_absolute_difference_as_percent_of_the_mean_size": 12.3, "mean_absolute_difference_in_changes_between_members_as_percent_of_their_mean_size": 15.6}, "rev-vdW-DF2 against r²SCAN+rVV10": {"on_each_member's_sign": {"agree": 2, "disagree": 0}, "on_each_pair's_order": {"agree": 1, "disagree": 0}, "mean_difference": 0.03, "mean_absolute_difference_as_percent_of_the_mean_size": 2.7, "mean_absolute_difference_in_changes_between_members_as_percent_of_their_mean_size": 4.4}, "RPBE against r²SCAN+rVV10": {"on_each_member's_sign": {"agree": 2, "disagree": 0}, "on_each_pair's_order": {"agree": 1, "disagree": 0}, "mean_difference": 0.26, "mean_absolute_difference_as_percent_of_the_mean_size": 23.7, "mean_absolute_difference_in_changes_between_members_as_percent_of_their_mean_size": 57.8}}}, {"quantity": "the largest rise on the whole way from the reactants to the products, any desorption included, in eV", "methods_and_checks": ["Plane-wave PAW DFT on slabs in VASP 6.6.1, with no zero-point terms. A learned potential proposed the structures, r²SCAN+rVV10 converged them, and any other method is a single point on those. Where 17 saddles from the same search were set against experiments, mostly for small molecules on silicon and metals, r²SCAN+rVV10's energy from the gas was off by 0.38 eV on average (70% of their mean size), and too low in 16. Against seven measured activation energies of eliminations from silanes, halodisilanes and germanes in the gas, r²SCAN+rVV10 with zero-point terms was off by 0.18 eV on average (8%), and missed our mark on the changes between like reactions (0.28 eV off, or about 100% of their mean size). On those molecules ωB97M-V (7%) and CCSD(T) (5%) met our marks. The highest step of one atom's removal didn't predict the measured activation energies of eight whole etches of Si and SiO₂, and missed our mark. Three of those, all by halogens or their atoms, had a stage for which no path to a stable product was found, and the other five were off by 0.8 eV on average (about 80%). These checks, and any counts of repeated searches, are from calculations in our DFT code, another code. The quickest 26 of 28 steps that were searched afresh in both codes had the same sort of outcome, though in one a search found only a part of the path. Their r²SCAN+rVV10 barriers and other energies differed by a mean 0.018 eV (under 2%), and by at most 0.05 eV but for two reaction energies (0.13 and 0.28 eV), whose searches probably found different products. The other 2 weren't compared. RPBE has no dispersion term, so can put a state that dispersion binds, as it does a large adsorbed molecule, far too high. The methods' agreement is therefore also counted without it."], "members": [{"member": "to *N (a back bond)", "note": "Its own record lists a doubt.", "r²SCAN+rVV10": 1.32, "HSE06-D3(BJ)": 1.42, "rev-vdW-DF2": 1.34, "RPBE": 1.45}, {"member": "to *O (a back bond)", "note": "Its own record lists a doubt. It includes the relay's own desorption. In r²SCAN+rVV10 its surface after the step lies 0.31 eV above the lowest product found, so a better way to the gas may need up to that much less.", "r²SCAN+rVV10": 1.37, "HSE06-D3(BJ)": 1.39, "rev-vdW-DF2": 1.38, "RPBE": 1.26}], "agreement": {"margin": 0.03, "all methods but RPBE": {"on_each_member's_sign": {"agree": 2, "disagree": 0}, "on_each_pair's_order": {"agree": 0, "disagree": 0, "too_close_to_tell": 1}}, "all methods": {"on_each_member's_sign": {"agree": 2, "disagree": 0}, "on_each_pair's_order": {"agree": 0, "disagree": 1}}, "HSE06-D3(BJ) against r²SCAN+rVV10": {"on_each_member's_sign": {"agree": 2, "disagree": 0}, "on_each_pair's_order": {"agree": 0, "disagree": 0, "too_close_to_tell": 1}, "mean_difference": 0.06, "mean_absolute_difference_as_percent_of_the_mean_size": 4.5, "mean_absolute_difference_in_changes_between_members_as_percent_of_their_mean_size": 160.0}, "rev-vdW-DF2 against r²SCAN+rVV10": {"on_each_member's_sign": {"agree": 2, "disagree": 0}, "on_each_pair's_order": {"agree": 1, "disagree": 0}, "mean_difference": 0.015, "mean_absolute_difference_as_percent_of_the_mean_size": 1.1, "mean_absolute_difference_in_changes_between_members_as_percent_of_their_mean_size": 20.0}, "RPBE against r²SCAN+rVV10": {"on_each_member's_sign": {"agree": 2, "disagree": 0}, "on_each_pair's_order": {"agree": 0, "disagree": 1}, "mean_difference": 0.01, "mean_absolute_difference_as_percent_of_the_mean_size": 8.9, "mean_absolute_difference_in_changes_between_members_as_percent_of_their_mean_size": 480.0}}}, {"quantity": "the saddle's energy from the gas, in eV", "methods_and_checks": ["Plane-wave PAW DFT on slabs in VASP 6.6.1, with no zero-point terms. A learned potential proposed the structures, r²SCAN+rVV10 converged them, and any other method is a single point on those. Where 17 saddles from the same search were set against experiments, mostly for small molecules on silicon and metals, r²SCAN+rVV10's energy from the gas was off by 0.38 eV on average (70% of their mean size), and too low in 16. Against seven measured activation energies of eliminations from silanes, halodisilanes and germanes in the gas, r²SCAN+rVV10 with zero-point terms was off by 0.18 eV on average (8%), and missed our mark on the changes between like reactions (0.28 eV off, or about 100% of their mean size). On those molecules ωB97M-V (7%) and CCSD(T) (5%) met our marks. The highest step of one atom's removal didn't predict the measured activation energies of eight whole etches of Si and SiO₂, and missed our mark. Three of those, all by halogens or their atoms, had a stage for which no path to a stable product was found, and the other five were off by 0.8 eV on average (about 80%). These checks, and any counts of repeated searches, are from calculations in our DFT code, another code. The quickest 26 of 28 steps that were searched afresh in both codes had the same sort of outcome, though in one a search found only a part of the path. Their r²SCAN+rVV10 barriers and other energies differed by a mean 0.018 eV (under 2%), and by at most 0.05 eV but for two reaction energies (0.13 and 0.28 eV), whose searches probably found different products. The other 2 weren't compared. RPBE has no dispersion term, so can put a state that dispersion binds, as it does a large adsorbed molecule, far too high. The methods' agreement is therefore also counted without it."], "members": [{"member": "to *N (a back bond)", "note": "Its own record lists a doubt.", "r²SCAN+rVV10": -0.4, "HSE06-D3(BJ)": -0.16, "rev-vdW-DF2": -0.3, "RPBE": 0.55}, {"member": "to *O (a back bond)", "note": "Its own record lists a doubt.", "r²SCAN+rVV10": -0.85, "HSE06-D3(BJ)": -0.56, "rev-vdW-DF2": -0.7, "RPBE": 0.45}], "agreement": {"margin": 0.03, "all methods but RPBE": {"on_each_member's_sign": {"agree": 2, "disagree": 0}, "on_each_pair's_order": {"agree": 1, "disagree": 0}}, "all methods": {"on_each_member's_sign": {"agree": 0, "disagree": 2}, "on_each_pair's_order": {"agree": 1, "disagree": 0}}, "HSE06-D3(BJ) against r²SCAN+rVV10": {"on_each_member's_sign": {"agree": 2, "disagree": 0}, "on_each_pair's_order": {"agree": 1, "disagree": 0}, "mean_difference": 0.265, "mean_absolute_difference_as_percent_of_the_mean_size": 42.4, "mean_absolute_difference_in_changes_between_members_as_percent_of_their_mean_size": 11.1}, "rev-vdW-DF2 against r²SCAN+rVV10": {"on_each_member's_sign": {"agree": 2, "disagree": 0}, "on_each_pair's_order": {"agree": 1, "disagree": 0}, "mean_difference": 0.125, "mean_absolute_difference_as_percent_of_the_mean_size": 20.0, "mean_absolute_difference_in_changes_between_members_as_percent_of_their_mean_size": 11.1}, "RPBE against r²SCAN+rVV10": {"on_each_member's_sign": {"agree": 0, "disagree": 2}, "on_each_pair's_order": {"agree": 1, "disagree": 0}, "mean_difference": 1.12, "mean_absolute_difference_as_percent_of_the_mean_size": 180.0, "mean_absolute_difference_in_changes_between_members_as_percent_of_their_mean_size": 77.8}}}, {"quantity": "the adsorption energy, in eV", "methods_and_checks": ["Plane-wave PAW DFT on slabs in VASP 6.6.1, with no zero-point terms. A learned potential proposed the structures, r²SCAN+rVV10 converged them, and any other method is a single point on those. Where 17 saddles from the same search were set against experiments, mostly for small molecules on silicon and metals, r²SCAN+rVV10's energy from the gas was off by 0.38 eV on average (70% of their mean size), and too low in 16. Against seven measured activation energies of eliminations from silanes, halodisilanes and germanes in the gas, r²SCAN+rVV10 with zero-point terms was off by 0.18 eV on average (8%), and missed our mark on the changes between like reactions (0.28 eV off, or about 100% of their mean size). On those molecules ωB97M-V (7%) and CCSD(T) (5%) met our marks. The highest step of one atom's removal didn't predict the measured activation energies of eight whole etches of Si and SiO₂, and missed our mark. Three of those, all by halogens or their atoms, had a stage for which no path to a stable product was found, and the other five were off by 0.8 eV on average (about 80%). These checks, and any counts of repeated searches, are from calculations in our DFT code, another code. The quickest 26 of 28 steps that were searched afresh in both codes had the same sort of outcome, though in one a search found only a part of the path. Their r²SCAN+rVV10 barriers and other energies differed by a mean 0.018 eV (under 2%), and by at most 0.05 eV but for two reaction energies (0.13 and 0.28 eV), whose searches probably found different products. The other 2 weren't compared. RPBE has no dispersion term, so can put a state that dispersion binds, as it does a large adsorbed molecule, far too high. The methods' agreement is therefore also counted without it."], "members": [{"member": "to *N (a back bond)", "note": "Its own record lists a doubt.", "r²SCAN+rVV10": -1.72, "HSE06-D3(BJ)": -1.58, "rev-vdW-DF2": -1.64, "RPBE": -0.9}, {"member": "to *O (a back bond)", "note": "Its own record lists a doubt.", "r²SCAN+rVV10": -1.72, "HSE06-D3(BJ)": -1.6, "rev-vdW-DF2": -1.61, "RPBE": -0.81}], "agreement": {"margin": 0.03, "all methods but RPBE": {"on_each_member's_sign": {"agree": 2, "disagree": 0}, "on_each_pair's_order": {"agree": 0, "disagree": 0, "too_close_to_tell": 1}}, "all methods": {"on_each_member's_sign": {"agree": 2, "disagree": 0}, "on_each_pair's_order": {"agree": 0, "disagree": 0, "too_close_to_tell": 1}}, "HSE06-D3(BJ) against r²SCAN+rVV10": {"on_each_member's_sign": {"agree": 2, "disagree": 0}, "on_each_pair's_order": {"agree": 0, "disagree": 0, "too_close_to_tell": 1}, "mean_difference": 0.13, "mean_absolute_difference_as_percent_of_the_mean_size": 7.6, "mean_absolute_difference_in_changes_between_members_as_percent_of_their_mean_size": null}, "rev-vdW-DF2 against r²SCAN+rVV10": {"on_each_member's_sign": {"agree": 2, "disagree": 0}, "on_each_pair's_order": {"agree": 0, "disagree": 0, "too_close_to_tell": 1}, "mean_difference": 0.095, "mean_absolute_difference_as_percent_of_the_mean_size": 5.5, "mean_absolute_difference_in_changes_between_members_as_percent_of_their_mean_size": null}, "RPBE against r²SCAN+rVV10": {"on_each_member's_sign": {"agree": 2, "disagree": 0}, "on_each_pair's_order": {"agree": 0, "disagree": 0, "too_close_to_tell": 1}, "mean_difference": 0.865, "mean_absolute_difference_as_percent_of_the_mean_size": 50.3, "mean_absolute_difference_in_changes_between_members_as_percent_of_their_mean_size": null}}}, {"quantity": "the reaction energy, in eV", "methods_and_checks": ["Plane-wave PAW DFT on slabs in VASP 6.6.1, with no zero-point terms. A learned potential proposed the structures, r²SCAN+rVV10 converged them, and any other method is a single point on those. Where 17 saddles from the same search were set against experiments, mostly for small molecules on silicon and metals, r²SCAN+rVV10's energy from the gas was off by 0.38 eV on average (70% of their mean size), and too low in 16. Against seven measured activation energies of eliminations from silanes, halodisilanes and germanes in the gas, r²SCAN+rVV10 with zero-point terms was off by 0.18 eV on average (8%), and missed our mark on the changes between like reactions (0.28 eV off, or about 100% of their mean size). On those molecules ωB97M-V (7%) and CCSD(T) (5%) met our marks. The highest step of one atom's removal didn't predict the measured activation energies of eight whole etches of Si and SiO₂, and missed our mark. Three of those, all by halogens or their atoms, had a stage for which no path to a stable product was found, and the other five were off by 0.8 eV on average (about 80%). These checks, and any counts of repeated searches, are from calculations in our DFT code, another code. The quickest 26 of 28 steps that were searched afresh in both codes had the same sort of outcome, though in one a search found only a part of the path. Their r²SCAN+rVV10 barriers and other energies differed by a mean 0.018 eV (under 2%), and by at most 0.05 eV but for two reaction energies (0.13 and 0.28 eV), whose searches probably found different products. The other 2 weren't compared. RPBE has no dispersion term, so can put a state that dispersion binds, as it does a large adsorbed molecule, far too high. The methods' agreement is therefore also counted without it."], "members": [{"member": "to *N (a back bond)", "note": "Its own record lists a doubt. It's to the lowest product found. The path's own is -0.68 eV in r²SCAN+rVV10. ", "r²SCAN+rVV10": -0.81, "HSE06-D3(BJ)": -0.68, "rev-vdW-DF2": -0.6, "RPBE": -0.12}, {"member": "to *O (a back bond)", "note": "Its own record lists a doubt. It's to the lowest product found, which is at another bond or site than the path. The path's own is -0.34 eV in r²SCAN+rVV10.", "r²SCAN+rVV10": -0.65, "HSE06-D3(BJ)": -0.61, "rev-vdW-DF2": -0.49, "RPBE": -0.09}], "agreement": {"margin": 0.03, "all methods but RPBE": {"on_each_member's_sign": {"agree": 2, "disagree": 0}, "on_each_pair's_order": {"agree": 1, "disagree": 0}}, "all methods": {"on_each_member's_sign": {"agree": 2, "disagree": 0}, "on_each_pair's_order": {"agree": 0, "disagree": 0, "too_close_to_tell": 1}}, "HSE06-D3(BJ) against r²SCAN+rVV10": {"on_each_member's_sign": {"agree": 2, "disagree": 0}, "on_each_pair's_order": {"agree": 1, "disagree": 0}, "mean_difference": 0.085, "mean_absolute_difference_as_percent_of_the_mean_size": 11.6, "mean_absolute_difference_in_changes_between_members_as_percent_of_their_mean_size": 56.2}, "rev-vdW-DF2 against r²SCAN+rVV10": {"on_each_member's_sign": {"agree": 2, "disagree": 0}, "on_each_pair's_order": {"agree": 1, "disagree": 0}, "mean_difference": 0.185, "mean_absolute_difference_as_percent_of_the_mean_size": 25.3, "mean_absolute_difference_in_changes_between_members_as_percent_of_their_mean_size": 31.3}, "RPBE against r²SCAN+rVV10": {"on_each_member's_sign": {"agree": 2, "disagree": 0}, "on_each_pair's_order": {"agree": 0, "disagree": 0, "too_close_to_tell": 1}, "mean_difference": 0.625, "mean_absolute_difference_as_percent_of_the_mean_size": 85.6, "mean_absolute_difference_in_changes_between_members_as_percent_of_their_mean_size": 81.2}}}]}